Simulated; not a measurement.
{"formula": "WCl6", "space_group": "R-3", "property": "relaxed structure and ground state", "method": {"name": "BEEF-vdW", "program": "VASP 6.6.1", "in_general": "The crystal is relaxed with density functional theory in VASP, a plane-wave PAW code, using BEEF-vdW, a nonlocal van der Waals functional that was trained on molecules, solids and surfaces, with spin. DFT starts from a learned potential's guess (PET-MAD or PET-OMat) where that lies near the starting structure, and from the starting structure too where the guess goes far. A few collinear magnetic orders are tried wherever a moment survives, and the relaxation keeps the starting symmetry unless such an order lowers it. All this is at 0 K, for perfectly ordered crystals, without zero-point energy, spin–orbit coupling or a Hubbard U. VASP gives the energies, forces and stresses, and our own optimiser moves the atoms and the cell, with the stress corrected for the finite cutoff."}, "values": {"volume_Å3_per_atom": 30.29, "density_g_per_cm3": 3.11, "formation_energy_eV_per_atom": -1.014, "band_gap_eV": 1.78, "least_direct_gap_eV": 1.84, "magnetic_order": "none"}, "structure": {"cell": {"a": 6.459, "c": 17.604}, "sites": [["W", "3a", 0, 0, 0], ["Cl", "18f", 0.0077, 0.2958, 0.0759]], "relaxed_in": "BEEF-vdW", "starting_structure": "a measured one from the Crystallography Open Database", "before_relaxation": {"space_group": "R-3", "cell": {"a": 6.088, "c": 16.68}, "sites": [["W", "3a", 0, 0, 0], ["Cl", "18f", 0, 0.295, 0.08]]}}, "measured": ["Measured at an unlisted temperature: a = 6.088 Å and c = 16.680 Å (Recueil des Travaux Chimiques des Pays-Bas et de la Belgique 62, 197, 1943; COD 1537510). Cells that old were often given in kX units, and so may be 0.2% too short. The relaxed volume is 18.8% larger. In the measured cell, the relaxed fractional coordinates put every atom within 0.09 Å of its measured place."], "notes_on_the_results": {"notes": ["Relaxed WCl₆: space group R-3, 7 atoms in the primitive cell, 30.29 Å³ per atom, 3.11 g/cm³", "Neighbours: W has 6 Cl at 2.31 Å [WCl₆ octahedron]. Cl has 1 W at 2.31 Å.", "The strongest bonds, judged by their lengths, form separate WCl₆ groups, and the shortest contact between those is Cl–Cl at 3.78 Å.", "Formation energy: −1.014 eV per atom, from bcc W (space group Im-3m) and Cl₂ molecules.", "Magnetism: no moments survive from a start with parallel spins.", "Band gap (BEEF-vdW): 1.78 eV, indirect, from the zone-boundary point k = (0, 0.5, 1) to Γ. The least direct gap is 1.84 eV, at the zone-boundary point k = (0, 0.5, 1). Here k is in the reciprocal axes of the conventional cell."]}, "run_times": {"this_calculation": ["VASP, BEEF-vdW single point (7 atoms, 3×3×3 k-mesh, spin-polarised, light settings): 78 s on 16 vCPUs (AMD EPYC).", "The learned potential PET-OMat, finite-difference Hessian to precondition DFT's relaxation, 2 runs (7 atoms): 9 to 11 s each on 4 vCPUs (AMD EPYC).", "VASP, BEEF-vdW relaxation, 2 runs (7 atoms): 2.7 min (100 k-points, 3 steps) and 3.0 min (3×3×3 k-mesh, 5 steps) on 16 vCPUs (AMD EPYC).", "VASP, BEEF-vdW single point with band energies (7 atoms, 50 k-points, bands at 94 k-points): 69 s on 16 vCPUs (AMD EPYC).", "Together these used 2.2 vCPU-hours."]}}